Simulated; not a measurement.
{"formula": "Ca2GeN", "space_group": "Cmcm", "property": "orbital make-up of the electronic states", "method": {"name": "r²SCAN, with Löwdin's projections of the states", "program": "our DFT code", "known_error": "In our tests on 61 crystals, our DFT code and VASP agreed within 0.05 eV on a centre and 1 point on a share nine times in ten, but another choice of orbitals often changes a share by 10 to 60% of itself, and typically moves a centre by 0.1 eV, or by 0.3 for an early metal's d and 0.7 for a metal's p."}, "notes": ["Our DFT code projects the states on free atoms' orbitals, made orthogonal by Löwdin's method, and our own script averages over energy, so counts and shares are approximate.", "A shell's centre is the mean energy of the middle 80% of its filled states, over all its element's atoms, and its marks are the means around their 10% and 90% points. Its count includes its share of the bonds, so a formally empty shell has one too.", "What a shell has below the lowest energy that is counted, as in the 2s bands of N, O and F, is left out, so its count can be short.", "Energies are from the Fermi level, and states are counted down to −12 eV, or −17 for Ge 4s. A shell may have gaps between its marks, so its centre is a mean and needn't be a level. Weight in a distant band can pull a mark far out, and the centre too.", "Densities of states are of both spins, and are converged to about 5%, except beside narrow peaks and in dips. Those at the Fermi level are averaged over about 0.1 eV, so beside a steep edge they take in its tail.", "The rest of the states lies in shells that aren't named, such as most elements' outer s, or in no orbital, as between the atoms. Most metals' empty p shells aren't projected on, so their neighbours' counts and shares take in part of that weight.", "The empty d shell of Ca is projected on for the shares, and not for the counts.", "The d shell of Ca is wide enough to take in part of the neighbours' states, so its weight at the Fermi level can be too high."], "values": {"filled_shells": {"Ge 4s": {"electrons_per_atom": 1.7, "centre_eV": -8.12, "lower_mark_eV": -10.0, "upper_mark_eV": -4.3}, "Ge 4p": {"electrons_per_atom": 3.0, "centre_eV": -2.17, "lower_mark_eV": -5.5, "upper_mark_eV": -0.6}, "N 2p": {"electrons_per_atom": 4.8, "centre_eV": -1.3, "lower_mark_eV": -2.2, "upper_mark_eV": -0.8}}, "states_at_the_fermi_level_per_eV_per_atom": 0.22, "mean_states_per_eV_per_atom_in_ranges_from_the_fermi_level": {"−1.5 to 0 eV": 0.82, "−0.3 to 0 eV": 0.2, "0 to 0.3 eV": 0.25, "0 to 1.5 eV": 0.17}, "shares_at_the_fermi_level_percent": {"Ge 4p": 55, "N 2p": 19, "Ca 3d": 15, "Ge 4s": 5, "the rest": 5}, "states_at_the_fermi_level_per_eV_per_atom_of_its_element": {"Ca 3d": 0.065, "Ge 4s": 0.046, "Ge 4p": 0.49, "N 2p": 0.17}}, "structure": {"cell": {"a": 3.528, "b": 18.858, "c": 4.722}, "sites": [["Ca", "4c", 0, 0.1098, 0.25], ["Ca", "4c", 0, 0.2838, 0.25], ["Ge", "4c", 0, 0.4604, 0.25], ["N", "4c", 0, 0.6941, 0.25]], "relaxed_in": "r²SCAN", "starting_structure": "a calculated one from the Alexandria database"}, "ground_state": {"method": "r²SCAN", "program": "our DFT code", "energy_above_hull_meV_per_atom": 116, "magnetic_order": "none"}, "notes_on_the_results": {"notes": ["Within 1.5 eV of the Fermi level the density of states, per eV and atom and averaged over about 0.1 eV, is highest (1.74) at −0.95 eV. It stays above half of that from −1.43 to −0.78 eV. Within 1.5 eV of the Fermi level it is lowest (0.13) at +1.15 eV."]}, "run_times": {"this_property": ["Our DFT code, r²SCAN single point with density of states, 2 runs (8 atoms, 800 k-points, 5,054-point k-mesh for the density of states): 44 to 46 s each on 16 vCPUs (Intel Xeon).", "Of these, the runs added for the analysis of the shells (methods run: r²SCAN) used 12 vCPU-minutes.", "Of these, the runs added for the analysis of the Fermi level (methods run: r²SCAN) used 12 vCPU-minutes.", "A calculation may also rest on runs that weren't added for it."]}}